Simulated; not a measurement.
{"material": "ScAs on AlP(001)", "family": "semiconductors under one contact", "design": {"semiconductor": "AlP", "face": "(001)", "contact": "ScAs"}, "name": "ScAs on AlP(001)", "semiconductor": "AlP", "semiconductor_face": "(001)", "contact": "ScAs", "contact_structure": "rock salt", "contact_space_group": "Fm-3m", "spin": "none, so any magnetic order is left out", "terminating_element": null, "segregated_element": null, "method": "Periodic cells of alternating semiconductor and contact, each with two interfaces and its own orientation of the contact, which takes the strain. The learned potential PET-MAD chose each cell's endings and arrangement. Our DFT code then relaxed all but the semiconductor's middle in r²SCAN (PAW, 480 eV). A barrier joins r²SCAN's Fermi level to the bulk's HSE06 band edges through the electrostatic potential in that middle, with spin–orbit coupling in the valence edge. It and the interface energy are means of the cell's two interfaces. The interface energy is against the bulk semiconductor and the strained contact, whose strain energy is the learned potential's, at the chemical potentials given, which are in the middle of any range that is left free, and against the pure element for any added atoms. That with no reservoir has each cell at the potentials that favour it least, of those that the two crystals allow. A relaxation has settled once its forces are under 0.12 eV/Å and the next step promises under 0.03 eV, or once they are under 0.35 eV/Å and two steps have gained under 0.03 eV.", "check_against_measurements": {"summary": "The calculated electron barriers were compared with 84 published values, for cleanly laid metals and a few silicides on 16 semiconductors, and their difference between two semiconductors under one contact was 0.42 eV off (root mean square), or 0.38 eV without two partly finished cases. Diamond, SiC, GaN and ZnO were then set aside, as their barriers had been 0.6 to 1.2 eV off in separate checks of changing the contact, and on the other eleven it was 0.30 eV off, against 0.58 eV for predicting none, with barriers that were 0.16 eV too low on average, and nearly 0.4 eV on ZnS, ZnTe and CdTe. The difference between two contacts on one III–V crystal was worse than predicting none, and so was that between two nitrides or other such compounds on Si or Ge. On Ge, counting a later comparison, six of the seven contacts that were calculated under 0.35 eV measure 0.49 to 0.60. The ordered alloys, InAs, GaSb, AlSb, AlP, BP, BAs, BeTe, CdSe, the polar faces of CdS, compound contacts on any of these but Si and Ge, hole barriers, interface energies and the effect of changing the face are unchecked.", "properties": {"electron barrier": {"bar": "missed, with an error in a change of 0.42 eV, against a bar of 0.40 and 1.50 for predicting no change, once two partly finished cases are counted", "least_change_taken_as_resolved": "0.45 eV"}}, "failed": {"a barrier's change between two contacts on one III–V crystal": "an error in a change of 0.22 eV, against a bar of 0.40 and 0.17 for predicting no change", "a barrier's change between two nitrides or other such compounds on Si or Ge": "an error in a change of 0.36 eV, against a bar of 0.40 and 0.26 for predicting no change"}}, "notes": ["arsenic's chemical potential is against its layers as r²SCAN relaxed them, which lie much further apart than in grey arsenic", "every interface is clean and at 0 K; the search lets the outer 3 to 4 Å of each crystal mix, which for a reactive metal can take up most or all of the contact, as that may be only 11 Å thick", "the search is short and can miss the lowest arrangement, and the barriers have no image lowering or band bending", "the k-mesh is shifted to leave out the zone's centre, so states at a band's very edge aren't sampled; a negative barrier means that the Fermi level lies in the band, and its size is rough", "VASP supplied the band edges' small steps from the k-mesh to the true extrema, and the spin–orbit shift"], "caution": "Some of these results are doubtful; see the notes after them.", "electron_barrier_eV": 1.05, "hole_barrier_eV": 1.21, "hse06_band_gap_eV": 2.26, "interface_energy_J_per_m2": 1.12, "interface_energy_with_no_reservoir_J_per_m2": 1.35, "values_are": "means over the cells", "cells_without_a_result": 0, "barrier_standard_error_eV": 0.4, "barrier_standard_error_is": "from the difference between a cell's two interfaces", "chemical_potentials_against_the_elements_eV": {"Al": -0.75, "P": -0.75, "Sc": -1.61, "As": -1.61}, "cells": [{"contact_face": "(100)", "contact_strains_percent": [-0.1, -0.1], "area_angstrom2": 59.9, "formula": "Al32As20P32Sc21", "electron_barrier_eV": 0.83, "hole_barrier_eV": 1.43, "interface_energy_J_per_m2": 1.0, "rough_electron_barriers_at_the_semiconductors_upper_and_lower_faces_from_the_field_in_its_middle_eV": [1.63, 0.03], "k_mesh": [4, 4, 1], "largest_force_eV_per_angstrom": 0.046, "relaxation_settled": true, "thickest_mixed_layer_angstrom": 0.5, "contact_atoms": 41, "contact_atoms_over_3.6_angstrom_from_the_semiconductors": 25, "structure_from_the_learned_potential": {"lattice_angstrom": [[7.738, 0.0, 0.0], [0.0, 7.738, 0.0], [-1.951, 1.927, 35.836]], "species": ["As", "As", "Sc", "Sc", "As", "As", "Sc", "Sc", "Sc", "Sc", "As", "Sc", "Sc", "As", "As", "As", "Al", "Al", "Sc", "P", "P", "P", "P", "Al", "Al", "Al", "Al", "P", "P", "P", "P", "Al", "Al", "Al", "Al", "P", "P", "P", "P", "Al", "Al", "Al", "Al", "P", "P", "P", "P", "Al", "Al", "Al", "Al", "P", "P", "P", "P", "Al", "Al", "Al", "Al", "P", "P", "P", "P", "Al", "Al", "Al", "Al", "P", "P", "P", "P", "Al", "Al", "Al", "Al", "P", "P", "P", "P", "Al", "Al", "As", "As", "As", "As", "Sc", "Sc", "Sc", "Sc", "Sc", "Sc", "Sc", "Sc", "As", "As", "As", "As", "Sc", "As", "Sc", "As", "Sc", "As", "Sc", "As"], "cartesian_positions_angstrom": [[3.891, 1.961, -15.997], [3.895, 5.789, -15.997], [1.922, 3.876, -16.042], [5.864, 3.873, -16.022], [7.751, 1.912, -15.905], [7.748, 5.838, -15.905], [1.969, 7.743, -15.976], [5.796, 7.746, -15.955], [3.87, 2.025, -13.387], [3.872, 5.719, -13.386], [1.896, 3.873, -13.317], [7.743, 5.876, -13.185], [7.745, 1.87, -13.185], [5.839, 3.872, -13.15], [2.003, 7.741, -13.098], [5.722, 7.742, -13.051], [3.803, 7.74, -11.322], [6.618, 3.873, -10.868], [1.919, 3.869, -10.78], [0.06, 5.867, -10.388], [0.056, 1.876, -10.387], [3.851, 5.664, -10.308], [3.849, 2.075, -10.305], [5.834, 5.802, -8.926], [5.834, 1.94, -8.925], [1.927, 5.906, -8.823], [1.923, 1.834, -8.823], [1.94, 3.87, -7.568], [5.829, 3.871, -7.545], [5.795, 7.74, -7.572], [1.922, 7.739, -7.428], [3.89, 3.87, -6.156], [3.907, 0.0, -6.117], [0.002, 3.87, -6.145], [-0.056, 0.0, -6.117], [3.869, 5.804, -4.788], [3.869, 1.935, -4.788], [0.0, 5.804, -4.788], [0.0, 1.935, -4.788], [5.804, 1.935, -3.42], [5.804, 5.804, -3.42], [1.935, 1.935, -3.42], [1.935, 5.804, -3.42], [5.804, 3.869, -2.052], [5.804, 0.0, -2.052], [1.935, 3.869, -2.052], [1.935, 0.0, -2.052], [0.0, 0.0, -0.684], [0.0, 3.869, -0.684], [3.869, 0.0, -0.684], [3.869, 3.869, -0.684], [0.0, 1.935, 0.684], [0.0, 5.804, 0.684], [3.869, 1.935, 0.684], [3.869, 5.804, 0.684], [1.935, 5.804, 2.052], [1.935, 1.935, 2.052], [5.804, 5.804, 2.052], [5.804, 1.935, 2.052], [1.935, 0.0, 3.42], [1.935, 3.869, 3.42], [5.804, 0.0, 3.42], [5.804, 3.869, 3.42], [3.869, 3.869, 4.788], [3.869, 0.0, 4.788], [7.738, 3.869, 4.788], [7.738, 0.0, 4.788], [3.869, 5.793, 6.154], [3.869, 1.944, 6.153], [7.738, 5.814, 6.154], [7.738, 1.924, 6.154], [5.804, 5.805, 7.547], [5.804, 1.935, 7.546], [1.934, 5.804, 7.544], [1.935, 1.936, 7.544], [1.722, 3.87, 8.918], [2.141, -0.0, 8.918], [6.013, 3.868, 8.92], [5.588, 0.001, 8.92], [3.868, 3.866, 9.647], [-0.004, 7.736, 9.647], [3.868, 2.047, 11.589], [7.736, 5.916, 11.584], [7.737, 1.822, 11.592], [3.868, 5.692, 11.59], [1.794, 3.869, 11.664], [5.941, 3.868, 11.67], [2.073, 0.0, 11.663], [5.664, 7.739, 11.67], [7.736, 1.886, 14.367], [3.868, 1.984, 14.37], [7.735, 5.854, 14.358], [3.871, 5.755, 14.363], [1.894, 3.87, 14.384], [5.841, 3.868, 14.397], [1.973, 0.0, 14.384], [5.762, 7.741, 14.396], [1.929, 3.866, 17.1], [-0.008, 5.81, 17.11], [1.941, 7.739, 17.101], [-0.001, 1.927, 17.14], [5.807, 3.86, 17.131], [3.876, 5.797, 17.127], [5.797, 7.746, 17.131], [3.868, 1.94, 17.143]]}, "structure_relaxed_in_r2scan": {"lattice_angstrom": [[7.738, 0.0, 0.0], [0.0, 7.738, 0.0], [-1.965, 1.934, 35.836]], "species": ["As", "As", "Sc", "Sc", "As", "As", "Sc", "Sc", "Sc", "Sc", "As", "Sc", "Sc", "As", "As", "As", "Al", "Al", "Sc", "P", "P", "P", "P", "Al", "Al", "Al", "Al", "P", "P", "P", "P", "Al", "Al", "Al", "Al", "P", "P", "P", "P", "Al", "Al", "Al", "Al", "P", "P", "P", "P", "Al", "Al", "Al", "Al", "P", "P", "P", "P", "Al", "Al", "Al", "Al", "P", "P", "P", "P", "Al", "Al", "Al", "Al", "P", "P", "P", "P", "Al", "Al", "Al", "Al", "P", "P", "P", "P", "Al", "Al", "As", "As", "As", "As", "Sc", "Sc", "Sc", "Sc", "Sc", "Sc", "Sc", "Sc", "As", "As", "As", "As", "Sc", "As", "Sc", "As", "Sc", "As", "Sc", "As"], "cartesian_positions_angstrom": [[3.901, 1.952, -16.009], [3.907, 5.788, -16.009], [1.942, 3.874, -16.048], [5.867, 3.867, -16.026], [7.765, 1.911, -15.929], [7.759, 5.828, -15.928], [1.971, 7.736, -15.98], [5.816, 7.743, -15.961], [3.873, 2.003, -13.393], [3.874, 5.738, -13.393], [1.919, 3.87, -13.348], [7.749, 5.854, -13.212], [7.75, 1.886, -13.211], [5.83, 3.869, -13.166], [1.996, 7.738, -13.108], [5.743, 7.74, -13.06], [3.781, 7.738, -11.297], [6.617, 3.87, -10.887], [1.932, 3.871, -10.804], [0.065, 5.85, -10.39], [0.065, 1.889, -10.392], [3.844, 5.668, -10.292], [3.841, 2.069, -10.291], [5.843, 5.769, -8.956], [5.841, 1.97, -8.956], [1.926, 5.914, -8.837], [1.923, 1.823, -8.838], [1.933, 3.868, -7.574], [5.815, 3.869, -7.526], [5.799, 7.739, -7.594], [1.913, 7.738, -7.421], [3.879, 3.869, -6.166], [3.917, 0.0, -6.139], [-0.003, 3.869, -6.159], [-0.069, -0.0, -6.13], [3.869, 5.804, -4.788], [3.869, 1.935, -4.788], [0.0, 5.804, -4.788], [0.0, 1.935, -4.788], [5.804, 1.935, -3.42], [5.804, 5.804, -3.42], [1.935, 1.935, -3.42], [1.935, 5.804, -3.42], [5.804, 3.869, -2.052], [5.804, 0.0, -2.052], [1.935, 3.869, -2.052], [1.935, 0.0, -2.052], [0.0, 0.0, -0.684], [0.0, 3.869, -0.684], [3.869, 0.0, -0.684], [3.869, 3.869, -0.684], [0.0, 1.935, 0.684], [0.0, 5.804, 0.684], [3.869, 1.935, 0.684], [3.869, 5.804, 0.684], [1.935, 5.804, 2.052], [1.935, 1.935, 2.052], [5.804, 5.804, 2.052], [5.804, 1.935, 2.052], [1.935, 0.0, 3.42], [1.935, 3.869, 3.42], [5.804, 0.0, 3.42], [5.804, 3.869, 3.42], [3.869, 3.869, 4.788], [3.869, 0.0, 4.788], [7.738, 3.869, 4.788], [7.738, 0.0, 4.788], [3.871, 5.798, 6.149], [3.871, 1.941, 6.148], [7.739, 5.81, 6.148], [7.739, 1.929, 6.148], [5.805, 5.804, 7.552], [5.805, 1.935, 7.551], [1.936, 5.804, 7.55], [1.936, 1.935, 7.55], [1.725, 3.869, 8.908], [2.147, 0.0, 8.908], [6.02, 3.868, 8.91], [5.59, 0.001, 8.91], [3.873, 3.866, 9.636], [-0.001, 7.736, 9.636], [3.87, 2.023, 11.571], [7.738, 5.892, 11.564], [7.74, 1.845, 11.573], [3.872, 5.715, 11.57], [1.82, 3.868, 11.69], [5.92, 3.869, 11.697], [2.053, 0.001, 11.689], [5.689, 7.738, 11.697], [7.739, 1.9, 14.377], [3.872, 1.97, 14.384], [7.739, 5.839, 14.368], [3.873, 5.769, 14.371], [1.901, 3.87, 14.384], [5.841, 3.866, 14.398], [1.974, -0.001, 14.384], [5.77, 7.741, 14.398], [1.931, 3.868, 17.103], [-0.005, 5.811, 17.096], [1.941, 7.74, 17.103], [0.004, 1.928, 17.136], [5.81, 3.863, 17.133], [3.878, 5.797, 17.121], [5.8, 7.745, 17.132], [3.868, 1.942, 17.136]]}}, {"contact_face": "(100)", "contact_strains_percent": [-0.1, -0.1], "area_angstrom2": 74.9, "formula": "Al43As25P40Sc25", "electron_barrier_eV": 1.26, "hole_barrier_eV": 1.0, "interface_energy_J_per_m2": 1.24, "k_mesh": [4, 4, 1], "largest_force_eV_per_angstrom": 0.031, "relaxation_settled": true, "thickest_mixed_layer_angstrom": 0.0, "contact_atoms": 50, "contact_atoms_over_3.6_angstrom_from_the_semiconductors": 30, "structure_from_the_learned_potential": {"lattice_angstrom": [[3.869, 7.738, 0.0], [-7.738, 3.869, 0.0], [-3.099, 1.542, 36.955]], "species": ["As", "As", "Sc", "As", "As", "As", "Sc", "Sc", "Sc", "Sc", "Sc", "Sc", "As", "Sc", "Sc", "As", "As", "As", "As", "Sc", "Al", "Al", "Al", "Al", "P", "P", "P", "P", "P", "Al", "Al", "Al", "Al", "Al", "P", "P", "P", "P", "P", "Al", "Al", "Al", "Al", "Al", "P", "P", "P", "P", "P", "Al", "Al", "Al", "Al", "Al", "P", "P", "P", "P", "P", "Al", "Al", "Al", "Al", "Al", "P", "P", "P", "P", "P", "Al", "Al", "Al", "Al", "Al", "P", "P", "P", "P", "P", "Al", "Al", "Al", "Al", "Al", "P", "P", "P", "P", "P", "Al", "Al", "Al", "Al", "Al", "P", "P", "P", "P", "P", "Al", "Al", "Al", "Al", "Sc", "As", "As", "As", "As", "Sc", "As", "Sc", "Sc", "Sc", "Sc", "Sc", "As", "Sc", "Sc", "As", "As", "Sc", "As", "As", "Sc", "As", "Sc", "As", "Sc", "As", "Sc", "As", "Sc", "As"], "cartesian_positions_angstrom": [[-2.335, 3.076, -16.505], [-1.528, 8.541, -16.486], [-1.934, 5.808, -16.46], [-4.659, 6.197, -16.398], [0.794, 5.419, -16.388], [-3.862, 11.611, -16.302], [0.383, 2.687, -16.405], [-4.248, 8.928, -16.405], [-5.068, 3.519, -16.394], [1.211, 8.099, -16.374], [-2.286, 3.12, -13.909], [-1.584, 8.492, -13.897], [-1.933, 5.805, -13.756], [-4.63, 6.162, -13.701], [0.762, 5.447, -13.69], [0.394, 2.716, -13.571], [-4.263, 8.893, -13.569], [1.173, 8.137, -13.422], [-5.04, 3.477, -13.423], [-3.869, 11.61, -12.505], [-3.15, 7.989, -11.44], [-0.722, 3.619, -11.442], [-3.467, 3.768, -11.399], [-0.403, 7.847, -11.393], [0.029, 5.715, -10.415], [-3.897, 5.895, -10.41], [-3.816, 9.915, -10.304], [-0.051, 1.696, -10.304], [-3.869, 1.94, -9.989], [-1.933, 5.805, -8.974], [1.979, 5.786, -8.982], [-5.848, 5.821, -8.98], [-1.856, 1.844, -8.801], [-2.012, 9.765, -8.8], [-5.804, 7.739, -7.584], [-1.913, 3.879, -7.556], [-1.954, 7.73, -7.557], [1.922, 7.649, -7.484], [-5.792, 3.959, -7.483], [-0.024, 7.73, -6.158], [-3.844, 3.878, -6.158], [-3.883, 7.727, -6.175], [-0.0, 0.0, -6.144], [0.015, 3.881, -6.174], [0.0, 9.673, -4.788], [-3.869, 5.804, -4.788], [-3.869, 9.673, -4.788], [0.0, 1.935, -4.788], [0.0, 5.804, -4.788], [1.935, 5.804, -3.42], [-1.935, 1.935, -3.42], [-1.935, 5.804, -3.42], [-1.935, 9.673, -3.42], [-5.804, 5.804, -3.42], [1.935, 7.738, -2.052], [-1.935, 3.869, -2.052], [-1.935, 7.738, -2.052], [-5.804, 3.869, -2.052], [1.935, 3.869, -2.052], [-3.869, 7.738, -0.684], [0.0, 0.0, -0.684], [0.0, 3.869, -0.684], [0.0, 7.738, -0.684], [-3.869, 3.869, -0.684], [-3.869, 9.673, 0.684], [0.0, 1.935, 0.684], [0.0, 5.804, 0.684], [-3.869, 1.935, 0.684], [-3.869, 5.804, 0.684], [-1.935, 5.804, 2.052], [-1.935, 9.673, 2.052], [-5.804, 5.804, 2.052], [1.935, 5.804, 2.052], [-1.935, 1.935, 2.052], [-1.935, 7.738, 3.42], [-5.804, 3.869, 3.42], [1.935, 3.869, 3.42], [1.935, 7.738, 3.42], [-1.935, 3.869, 3.42], [0.0, 3.869, 4.788], [0.0, 7.738, 4.788], [-3.869, 3.869, 4.788], [-3.869, 7.738, 4.788], [0.0, 0.0, 4.788], [-0.09, 5.808, 6.125], [-3.876, 1.945, 6.174], [-3.87, 5.804, 6.195], [-3.862, 9.663, 6.175], [0.088, 1.929, 6.126], [1.849, 5.725, 7.431], [-1.849, 2.014, 7.433], [-1.933, 9.671, 7.592], [-5.775, 5.843, 7.607], [-1.964, 5.765, 7.608], [1.93, 7.738, 8.619], [1.697, 3.916, 8.929], [-1.701, 3.822, 8.932], [-5.715, 3.891, 9.041], [-2.024, 7.715, 9.041], [-3.978, 11.201, 10.022], [0.104, 8.145, 10.034], [-3.619, 3.142, 10.074], [-4.12, 8.461, 10.07], [-0.002, 3.867, 11.128], [-0.402, 1.174, 12.049], [0.394, 6.568, 12.055], [-2.715, 4.261, 12.202], [-5.028, 7.349, 12.195], [-2.293, 6.978, 12.324], [-1.937, 9.673, 12.385], [-5.45, 4.632, 12.313], [-4.624, 10.028, 12.53], [-3.122, 1.584, 12.547], [-0.362, 1.213, 15.02], [0.354, 6.535, 15.021], [-0.004, 3.872, 14.958], [-2.681, 4.247, 15.032], [-5.062, 7.362, 15.019], [-2.325, 6.946, 15.021], [-5.419, 4.661, 15.002], [-1.933, 9.669, 15.089], [3.07, 6.212, 15.118], [0.795, 9.269, 15.147], [-4.647, 10.065, 17.793], [-0.385, 1.172, 17.793], [-3.092, 1.547, 17.865], [-2.712, 4.258, 17.793], [-5.419, 4.643, 17.747], [-5.027, 7.351, 17.766], [-0.004, 3.87, 17.764], [0.379, 6.572, 17.79], [-2.318, 6.959, 17.792], [-1.932, 9.665, 17.827]]}, "structure_relaxed_in_r2scan": {"lattice_angstrom": [[3.869, 7.738, 0.0], [-7.738, 3.869, 0.0], [-3.103, 1.544, 36.949]], "species": ["As", "As", "Sc", "As", "As", "As", "Sc", "Sc", "Sc", "Sc", "Sc", "Sc", "As", "Sc", "Sc", "As", "As", "As", "As", "Sc", "Al", "Al", "Al", "Al", "P", "P", "P", "P", "P", "Al", "Al", "Al", "Al", "Al", "P", "P", "P", "P", "P", "Al", "Al", "Al", "Al", "Al", "P", "P", "P", "P", "P", "Al", "Al", "Al", "Al", "Al", "P", "P", "P", "P", "P", "Al", "Al", "Al", "Al", "Al", "P", "P", "P", "P", "P", "Al", "Al", "Al", "Al", "Al", "P", "P", "P", "P", "P", "Al", "Al", "Al", "Al", "Al", "P", "P", "P", "P", "P", "Al", "Al", "Al", "Al", "Al", "P", "P", "P", "P", "P", "Al", "Al", "Al", "Al", "Sc", "As", "As", "As", "As", "Sc", "As", "Sc", "Sc", "Sc", "Sc", "Sc", "As", "Sc", "Sc", "As", "As", "Sc", "As", "As", "Sc", "As", "Sc", "As", "Sc", "As", "Sc", "As", "Sc", "As"], "cartesian_positions_angstrom": [[-2.332, 3.08, -16.504], [-1.528, 8.535, -16.482], [-1.931, 5.805, -16.465], [-4.657, 6.196, -16.41], [0.797, 5.414, -16.396], [-3.862, 11.609, -16.298], [0.379, 2.686, -16.423], [-4.241, 8.924, -16.424], [-5.06, 3.509, -16.422], [1.205, 8.104, -16.399], [-2.292, 3.124, -13.912], [-1.574, 8.49, -13.898], [-1.932, 5.805, -13.746], [-4.623, 6.181, -13.734], [0.759, 5.429, -13.725], [0.382, 2.714, -13.56], [-4.247, 8.895, -13.557], [1.162, 8.13, -13.412], [-5.025, 3.484, -13.416], [-3.866, 11.608, -12.484], [-3.152, 7.976, -11.433], [-0.716, 3.629, -11.438], [-3.468, 3.772, -11.388], [-0.397, 7.835, -11.382], [0.025, 5.709, -10.404], [-3.89, 5.896, -10.401], [-3.813, 9.902, -10.294], [-0.052, 1.705, -10.296], [-3.866, 1.936, -9.994], [-1.932, 5.803, -8.961], [1.982, 5.789, -8.978], [-5.847, 5.819, -8.978], [-1.86, 1.838, -8.795], [-2.004, 9.77, -8.794], [-5.803, 7.739, -7.585], [-1.91, 3.876, -7.552], [-1.957, 7.731, -7.552], [1.921, 7.648, -7.481], [-5.788, 3.96, -7.481], [-0.026, 7.73, -6.156], [-3.841, 3.877, -6.156], [-3.884, 7.727, -6.174], [0.001, -0.0, -6.143], [0.017, 3.881, -6.174], [0.0, 9.673, -4.788], [-3.869, 5.804, -4.788], [-3.869, 9.673, -4.788], [0.0, 1.935, -4.788], [0.0, 5.804, -4.788], [1.935, 5.804, -3.42], [-1.935, 1.935, -3.42], [-1.935, 5.804, -3.42], [-1.935, 9.673, -3.42], [-5.804, 5.804, -3.42], [1.935, 7.738, -2.052], [-1.935, 3.869, -2.052], [-1.935, 7.738, -2.052], [-5.804, 3.869, -2.052], [1.935, 3.869, -2.052], [-3.869, 7.738, -0.684], [0.0, 0.0, -0.684], [0.0, 3.869, -0.684], [0.0, 7.738, -0.684], [-3.869, 3.869, -0.684], [-3.869, 9.673, 0.684], [0.0, 1.935, 0.684], [0.0, 5.804, 0.684], [-3.869, 1.935, 0.684], [-3.869, 5.804, 0.684], [-1.935, 5.804, 2.052], [-1.935, 9.673, 2.052], [-5.804, 5.804, 2.052], [1.935, 5.804, 2.052], [-1.935, 1.935, 2.052], [-1.935, 7.738, 3.42], [-5.804, 3.869, 3.42], [1.935, 3.869, 3.42], [1.935, 7.738, 3.42], [-1.935, 3.869, 3.42], [0.0, 3.869, 4.788], [0.0, 7.738, 4.788], [-3.869, 3.869, 4.788], [-3.869, 7.738, 4.788], [0.0, 0.0, 4.788], [-0.093, 5.811, 6.124], [-3.874, 1.947, 6.174], [-3.869, 5.804, 6.195], [-3.863, 9.662, 6.174], [0.092, 1.927, 6.124], [1.844, 5.732, 7.426], [-1.845, 2.007, 7.426], [-1.933, 9.673, 7.583], [-5.775, 5.848, 7.606], [-1.963, 5.76, 7.606], [1.932, 7.739, 8.626], [1.71, 3.922, 8.922], [-1.711, 3.817, 8.924], [-5.707, 3.891, 9.03], [-2.027, 7.718, 9.028], [-3.965, 11.212, 10.01], [0.096, 8.136, 10.021], [-3.629, 3.148, 10.071], [-4.105, 8.458, 10.062], [-0.002, 3.869, 11.106], [-0.393, 1.163, 12.04], [0.386, 6.578, 12.047], [-2.714, 4.247, 12.191], [-5.026, 7.359, 12.182], [-2.311, 6.981, 12.358], [-1.936, 9.672, 12.376], [-5.432, 4.626, 12.339], [-4.62, 10.036, 12.527], [-3.124, 1.574, 12.549], [-0.37, 1.202, 15.053], [0.361, 6.54, 15.053], [-0.005, 3.87, 14.958], [-2.685, 4.243, 15.056], [-5.06, 7.365, 15.037], [-2.327, 6.944, 15.028], [-5.418, 4.661, 15.005], [-1.935, 9.67, 15.097], [3.074, 6.209, 15.112], [0.79, 9.27, 15.148], [-4.644, 10.061, 17.79], [-0.385, 1.166, 17.79], [-3.096, 1.546, 17.868], [-2.712, 4.258, 17.791], [-5.416, 4.643, 17.743], [-5.029, 7.35, 17.763], [-0.004, 3.871, 17.761], [0.381, 6.574, 17.79], [-2.323, 6.96, 17.791], [-1.935, 9.667, 17.819]]}}], "notes_on_the_results": {"notes": ["at electron barriers under 0.04 eV the Fermi level is inside r²SCAN's own conduction band, whose electrons may hold the barrier up", "the search could add or remove atoms at the chemical potentials given, as if from a reservoir, and the interface energy includes what that gained; had the two crystals been their only source, with pure elements left over, the same cells would give 1.35 J/m², or less if those elements reacted in turn"]}, "run_times": ["structure search with the learned potential PET-MAD, 2 runs (105 to 133 atoms): 485 to 694 s each on 16 vCPUs (AMD EPYC).", "r²SCAN relaxation in our DFT code, 2 runs (105 to 133 atoms): 62 to 181 s each on 16 vCPUs (AMD EPYC, Intel Xeon).", "r²SCAN single point in our DFT code (105 atoms): 191 s on 16 vCPUs (AMD EPYC).", "r²SCAN single point in our DFT code (133 atoms): 252 s on 16 vCPUs (Intel Xeon)."]}